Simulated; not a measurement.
{"formula": "AgF", "space_group": "P-6m2", "property": "orbital make-up of the electronic states", "method": {"name": "r²SCAN, with Löwdin's projections of the states", "program": "our DFT code", "known_error": "In our tests on 61 crystals, our DFT code and VASP agreed within 0.05 eV on a centre and 1 point on a share nine times in ten, but another choice of orbitals often changes a share by 10 to 60% of itself, and typically moves a centre by 0.1 eV, or by 0.3 for an early metal's d and 0.7 for a metal's p."}, "notes": ["Our DFT code projects the states on free atoms' orbitals, made orthogonal by Löwdin's method, and our own script averages over energy, so counts and shares are approximate.", "A shell's centre is the mean energy of the middle 80% of its filled states, over all its element's atoms, and its marks are the means around their 10% and 90% points. Its count includes its share of the bonds, so a formally empty shell has one too.", "What a shell has below the lowest energy that is counted, as in the 2s bands of N, O and F, is left out, so its count can be short.", "Energies are from the valence-band top, and states are counted down to −12 eV. A shell may have gaps between its marks, so its centre is a mean and needn't be a level. Weight in a distant band can pull a mark far out, and the centre too.", "The shares of the highest filled and the lowest empty state are means over any states that are degenerate with them. Those within 0.3 eV can differ, since a flatter band nearby can outweigh that state.", "The remaining notes are on the crystal's structure and ground state.", "r²SCAN puts Cu's and Ag's filled d levels too high, so such a compound's gap is typically 1 to 2 eV too narrow, and can close."], "caution": "Some of these results are doubtful; see the notes after them.", "values": {"filled_shells": {"Ag 4d": {"electrons_per_atom": 9.9, "centre_eV": -1.39, "lower_mark_eV": -3.4, "upper_mark_eV": -0.5}, "F 2p": {"electrons_per_atom": 5.7, "centre_eV": -3.73, "lower_mark_eV": -4.9, "upper_mark_eV": -0.7}}, "shares_within_0.3_eV_of_the_valence_band_top_percent": {"Ag 4d": 69, "F 2p": 30, "the rest": 1}, "shares_within_0.3_eV_of_the_conduction_band_bottom_percent": {"Ag 4d": 8, "F 2p": 4, "the rest": 88}, "shares_of_the_highest_filled_state_percent": {"Ag 4d": 69, "F 2p": 31}, "shares_of_the_lowest_empty_state_percent": {"Ag 4d": 8, "the rest": 92}}, "structure": {"cell": {"a": 3.14, "c": 3.323}, "sites": [["Ag", "1a", 0, 0, 0], ["F", "1d", "1/3", "2/3", 0.5]], "relaxed_in": "r²SCAN", "starting_structure": "a calculated one from the Open Quantum Materials Database"}, "ground_state": {"method": "r²SCAN", "program": "our DFT code", "energy_above_hull_meV_per_atom": 15, "magnetic_order": "none"}, "notes_on_the_results": {"notes": ["The rest of the states lies in shells that aren't named, such as most elements' outer s, or in no orbital, as between the atoms. At the conduction-band bottom it is so large that the named shells are a poor description. Most metals' empty p shells aren't projected on, so their neighbours' counts and shares take in part of that weight.", "The remaining notes are on the crystal's structure and ground state.", "The crystal lies 15 meV per atom above another structure of this formula, one from our own calculations in space group P6_3/mmc."]}, "run_times": {"this_property": ["Our DFT code, r²SCAN single point with density of states (2 atoms, 1,089 k-points, 6,800-point k-mesh for the density of states): 12 s on 4 vCPUs (Intel Xeon)."]}}